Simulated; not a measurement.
{"formula": "Ba6Te5", "space_group": "C2/m", "property": "vacancy", "of": {"defect": "Ba vacancy", "site": ["Ba", "8j", 0.2462, 0.1692, 0.247], "charge": 0}, "method": {"name": "r²SCAN+rVV10 supercell, relaxed in a fixed cell", "program": "dft", "known_error": "In 25 pure metals the vacancy's energy was 0.3 eV from the measured one on average and up to 1.1 eV off; no alloy or metallic compound was checked, and of magnetic compounds only two oxides, whose O vacancies were 0.3 and 0.9 eV too high."}, "notes": ["It is in a ferromagnetic supercell of 55 atoms that repeats every 13.9 Å.", "An element's sites are numbered in the order in which the structure lists them.", "The values leave out spin–orbit coupling."], "caution": "Some of these results are doubtful; see the notes after them.", "values": {"formation_energy_with_its_atom_put_in_its_element_eV": 2.15, "the_same_with_no_atom_moved_eV": 2.35, "element_as": "bcc Ba (space group Im-3m)", "change_of_net_moment_muB": 0.3}, "structure": {"cell": {"a": 8.535, "b": 14.782, "c": 8.534, "beta": 109.45}, "sites": [["Ba", "4i", 0.2459, 0, 0.7529], ["Ba", "8j", 0.2462, 0.1692, 0.247], ["Te", "2a", 0, 0, 0], ["Te", "4g", 0, 0.3342, 0], ["Te", "4h", 0, 0.1669, 0.5]], "relaxed_in": "r²SCAN+rVV10", "starting_structure": "a calculated one from the Alexandria database"}, "ground_state": {"method": "r²SCAN+rVV10", "program": "dft", "energy_above_hull_meV_per_atom": 42, "magnetic_order": "ferromagnetic", "kind_of_order_is_decided_in_this_method": false}, "notes_on_the_results": {"notes": ["Of the sites that DFT relaxed, the cheapest is Ba2.", "Relaxing moves the nearest atoms: 5 Te by 0.09 Å outwards on average.", "A learned potential (PET-OMat) gave DFT its first guesses, and found no other low minimum by pushing the atoms around this vacancy. Also relaxed: Ba1, 0.03 eV higher (its largest move is Te's 0.10 Å).", "The crystal lies above a mixture that has elemental Ba, so Ba's chemical potential in it may be above the element's, which would raise the energy by as much.", "The remaining notes are on the crystal's structure and ground state.", "The magnetic order is undecided, since no order with opposed spins was tried. DFT often gives a metal weak moments that the real one lacks, so this one's may not be real."]}, "run_times": {"this_property": ["The learned potential PET-OMat, relaxations of a supercell with a vacancy (54 atoms, 2 defect positions): 30 s on 16 vCPUs (AMD EPYC).", "r²SCAN+rVV10 relaxation in a fixed cell, 3 runs (9 k-points, spin-polarised, 4 steps): from 2.8 min (55 atoms) to 4.2 min (54 atoms) on 16 vCPUs, summing to 9.9 min.", "r²SCAN+rVV10 single point, 6 runs (spin-polarised): from 14 s (11 atoms, 45 k-points) to 21 min (54 atoms, 72 k-points) on 16 vCPUs, summing to 36 min.", "Together these used 12 vCPU-hours.", "Its runs, timed or not, include those on the perfect crystal, but not any shared ones behind its element's energy."]}}